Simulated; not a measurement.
{"material": "amorphous Zr₇₀La₁₆Si₁₄ oxide", "family": "amorphous high-κ oxides", "design": {"base": "Zr", "second": "La", "second_percent": 16, "third": "Si", "third_percent": 14, "fourth": null, "fourth_percent": 0, "nitrogen": 0}, "nominal_atomic_percent": {"La": 5.48, "O": 65.75, "Si": 4.79, "Zr": 23.97}, "method": "One cell of this glass, which learned potentials quenched from the melt and DFT then relaxed. One cell's values scatter about the glass's. Springs kept the hot anions from pairing. So fast a quench leaves more disorder than a real glass has, and the composition may really crystallise or unmix. VASP then calculated the cells in r²SCAN+rVV10 at one k-point, without spin. A cell counts as relaxed if no force is over 0.15 eV/Å. A learned potential proposes how the ions follow a strain or a field, and directions in which it slides are pinned. That can leave one cell's modulus a fifth too high. The moduli are Voigt's averages, an upper bound. Neighbours are counted within 1.32 times the cation's usual distance to its three nearest anions, and their means are over the cations. The mean bond length averages each kind of bond's median. The formation energy is from the elements' crystals and molecules, whose runs had their own cutoff and k-meshes, with no correction. The electrons' responses are plain r²SCAN's. The spectrum is of independent electrons on a finer mesh, with the empty bands raised by HSE06's shift. Tauc's line is fitted where α is 30,000 to 200,000 per cm, and no gap is given where it ends well below the cells' lowest transitions. The index is at 633 nm, from ε∞ in a finite field, with that spectrum's dispersion.", "check_against_measurements": {"summary": "Against measurements on dense films and bulk glasses of oxides and oxynitrides, this method's mean error, and its root-mean-square error in a change, were: density 1% low and 5% (45 cases); Young's modulus 18% low and 21% (29 cases); index 1% high and 3% (34 cases); dielectric constant κ 3% low and 37% (76 cases); Tauc gap 13% low and 23% (31 cases, and 1 with no value). Over amorphous materials of all sorts, they were 1% high and 2% for 50 bond lengths, and 1% high and 13% for 53 coordination numbers. No formation energy or thermal conductivity was compared.", "properties": {"density": {"bar": "met", "least_change_taken_as_resolved": "12%"}, "Young's modulus": {"bar": "missed, with an error in a change of 21% (23% among films), against a bar of 11% and 64% for predicting no change", "least_change_taken_as_resolved": "26%"}, "refractive index": {"bar": "missed, with an error in a change of 4.1% among films, against a bar of 3.5% and 19% for predicting no change", "least_change_taken_as_resolved": "7%"}, "dielectric constant κ": {"bar": "missed, with an error in a change of 37% (45% among films), against a bar of 15% and 90% for predicting no change", "least_change_taken_as_resolved": "57%"}, "Tauc gap": {"bar": "missed, with an error in a change of 23%, against a bar of 9% and 39% for predicting no change", "least_change_taken_as_resolved": "26%"}, "mean bond length": {"bar": "missed, with an error in a change of 2.7% among films, against a bar of 2% and 22% for predicting no change", "least_change_taken_as_resolved": "4%"}, "mean coordination number": {"bar": "missed, with an error in a change of 13% (15% among films), against a bar of 10% and 69% for predicting no change", "least_change_taken_as_resolved": "17%"}}}, "known_limit": "In the comparison with measurements, five of nine films with much La or Zr had a calculated κ of 1.6 to 1.8 times the measured one, though two of LaLuO₃ had a third too little. So a rise in κ that comes from adding either may not be real.", "atoms_in_the_cell": {"La": 6, "O": 67, "Si": 5, "Zr": 24}, "density_g_per_cm3": 5.198, "youngs_modulus_gpa": 112.902, "mean_coordination": 6.2, "mean_bond_length_angstrom": 2.157, "formation_energy_ev_per_atom": -3.587, "bulk_modulus_gpa": 112.404, "shear_modulus_gpa": 42.362, "failures": [], "structure_from_the_learned_potential": {"cubic_cell_side_angstrom": 11.088, "positions_angstrom": {"La": [[10.752, 7.368, 9.263], [1.371, 8.187, 2.032], [8.114, 2.992, 4.09], [4.912, 9.28, 10.289], [6.05, 6.075, 4.263], [10.598, 10.948, 10.061]], "O": [[9.249, 1.119, 2.773], [0.109, 7.832, 6.741], [2.425, 6.271, 0.786], [7.504, 9.804, 2.525], [7.251, 0.377, 6.64], [0.769, 9.382, 8.812], [10.109, 9.397, 2.961], [8.696, 10.686, 0.345], [3.087, 9.602, 0.876], [3.699, 7.224, 8.477], [1.805, 4.377, 3.423], [8.083, 1.562, 8.88], [3.492, 9.008, 3.713], [8.762, 3.134, 0.983], [6.659, 9.028, 8.574], [4.066, 0.24, 6.158], [0.766, 7.201, 4.268], [8.391, 6.842, 8.054], [10.743, 8.777, 0.218], [9.691, 4.21, 8.745], [0.781, 3.291, 5.536], [4.669, 4.666, 0.496], [1.487, 10.59, 2.981], [5.782, 3.275, 5.158], [4.665, 8.322, 6.211], [5.588, 7.517, 2.384], [6.429, 2.13, 10.954], [4.956, 7.096, 10.727], [10.164, 6.851, 2.225], [4.09, 0.327, 3.006], [7.983, 7.238, 0.707], [5.678, 10.637, 0.985], [0.772, 3.757, 1.069], [8.145, 5.091, 5.235], [2.526, 6.707, 6.208], [4.699, 2.158, 8.347], [2.839, 2.054, 4.367], [9.731, 10.247, 5.329], [10.595, 5.395, 6.191], [4.412, 4.458, 3.083], [2.585, 3.882, 10.474], [5.092, 5.849, 6.546], [8.379, 7.411, 4.131], [6.105, 9.884, 4.594], [1.355, 0.598, 7.913], [7.132, 3.962, 7.904], [0.769, 0.761, 0.813], [7.525, 8.681, 6.331], [3.197, 3.997, 6.653], [9.927, 0.448, 7.647], [4.35, 10.154, 8.315], [4.709, 4.518, 9.083], [0.775, 0.515, 5.489], [7.508, 4.968, 10.786], [0.99, 3.217, 8.142], [10.424, 5.538, 10.82], [7.221, 5.171, 2.458], [1.787, 9.289, 5.75], [3.626, 2.418, 1.468], [6.496, 1.827, 2.842], [10.388, 2.353, 10.363], [9.105, 2.373, 6.398], [9.78, 4.425, 3.115], [3.424, 0.934, 10.308], [1.43, 5.682, 8.863], [9.35, 9.163, 8.324], [0.479, 2.055, 3.286]], "Si": [[1.335, 7.732, 5.674], [1.52, 2.979, 4.125], [7.987, 8.423, 7.871], [4.055, 7.047, 6.932], [8.427, 1.167, 7.37]], "Zr": [[3.35, 0.708, 8.154], [7.244, 0.748, 1.264], [8.68, 5.019, 7.216], [9.04, 8.811, 1.348], [1.48, 4.814, 6.945], [3.494, 5.83, 9.987], [2.86, 10.76, 4.575], [5.172, 3.815, 7.146], [5.734, 9.973, 6.699], [4.548, 2.818, 10.432], [0.128, 1.932, 6.894], [10.763, 0.058, 3.736], [0.512, 4.044, 10.059], [9.081, 5.379, 1.277], [5.224, 9.512, 2.779], [4.689, 2.544, 3.507], [9.946, 6.086, 4.243], [8.264, 3.247, 9.985], [6.174, 6.056, 0.866], [0.118, 9.915, 7.007], [2.786, 4.437, 1.61], [2.75, 0.44, 1.246], [8.164, 9.33, 4.446], [10.583, 2.311, 1.441]]}}, "structure_relaxed_by_dft": {"cubic_cell_side_angstrom": 11.06, "positions_angstrom": {"La": [[10.732, 7.341, 9.242], [1.394, 8.18, 2.034], [8.091, 3.014, 4.039], [4.9, 9.253, 10.244], [6.032, 6.066, 4.271], [10.558, 10.896, 10.042]], "O": [[9.207, 1.095, 2.769], [0.097, 7.812, 6.713], [2.412, 6.267, 0.791], [7.471, 9.782, 2.497], [7.242, 0.364, 6.567], [0.785, 9.344, 8.8], [10.083, 9.386, 2.98], [8.679, 10.638, 0.344], [3.092, 9.572, 0.873], [3.698, 7.242, 8.47], [1.795, 4.381, 3.419], [8.001, 1.537, 8.842], [3.46, 8.971, 3.683], [8.721, 3.106, 1.007], [6.648, 9.009, 8.551], [4.057, 0.271, 6.142], [0.78, 7.175, 4.25], [8.386, 6.814, 8.053], [10.717, 8.729, 0.22], [9.697, 4.173, 8.706], [0.786, 3.28, 5.54], [4.652, 4.647, 0.491], [1.49, 10.59, 2.977], [5.791, 3.302, 5.133], [4.642, 8.315, 6.164], [5.576, 7.481, 2.387], [6.417, 2.13, 10.922], [4.943, 7.077, 10.719], [10.126, 6.853, 2.212], [4.092, 0.319, 3.001], [7.957, 7.196, 0.716], [5.647, 10.623, 0.964], [0.765, 3.729, 1.07], [8.142, 5.126, 5.218], [2.525, 6.69, 6.204], [4.683, 2.164, 8.33], [2.822, 2.045, 4.332], [9.709, 10.233, 5.34], [10.593, 5.379, 6.175], [4.4, 4.464, 3.073], [2.58, 3.872, 10.454], [5.091, 5.85, 6.562], [8.354, 7.433, 4.074], [6.07, 9.855, 4.57], [1.327, 0.579, 7.906], [7.128, 3.948, 7.906], [0.77, 0.747, 0.809], [7.505, 8.641, 6.305], [3.207, 3.982, 6.589], [9.885, 0.459, 7.64], [4.339, 10.142, 8.283], [4.704, 4.525, 9.062], [0.786, 0.526, 5.491], [7.495, 4.94, 10.764], [1.041, 3.194, 8.133], [10.393, 5.499, 10.79], [7.207, 5.124, 2.474], [1.785, 9.269, 5.735], [3.62, 2.409, 1.47], [6.473, 1.82, 2.835], [10.333, 2.33, 10.335], [9.068, 2.38, 6.372], [9.777, 4.43, 3.107], [3.409, 0.931, 10.28], [1.436, 5.671, 8.846], [9.338, 9.147, 8.289], [0.441, 2.067, 3.296]], "Si": [[1.333, 7.712, 5.66], [1.505, 2.98, 4.119], [7.974, 8.39, 7.845], [4.049, 7.053, 6.923], [8.389, 1.168, 7.334]], "Zr": [[3.324, 0.72, 8.146], [7.241, 0.73, 1.27], [8.676, 4.99, 7.195], [9.026, 8.755, 1.376], [1.489, 4.803, 6.921], [3.478, 5.825, 9.967], [2.859, 10.735, 4.574], [5.167, 3.809, 7.131], [5.713, 9.958, 6.678], [4.545, 2.814, 10.407], [0.121, 1.931, 6.899], [10.738, 0.071, 3.746], [0.514, 4.016, 10.026], [9.059, 5.355, 1.269], [5.202, 9.477, 2.751], [4.681, 2.543, 3.503], [9.921, 6.094, 4.226], [8.232, 3.219, 9.953], [6.153, 6.02, 0.875], [0.113, 9.895, 6.996], [2.772, 4.427, 1.606], [2.754, 0.44, 1.245], [8.133, 9.34, 4.438], [10.548, 2.285, 1.432]]}}, "run_times": ["melt and quench on the learned potential PET-MAD-S 1.6 (with VASP's single points, to correct its pressure), 6 runs (97 to 102 atoms): 3,430 to 7,962 s each on 4 vCPUs (AMD EPYC, Intel Xeon).", "r²SCAN+rVV10 relaxation in VASP, 6 runs (97 to 102 atoms): 520 to 1,988 s each on 16 vCPUs (AMD EPYC).", "r²SCAN response to a field in VASP, 4 runs (97 to 102 atoms): 1,575 to 3,251 s each on 16 vCPUs (AMD EPYC, Intel Xeon).", "r²SCAN+rVV10 force constants in VASP, 4 runs (97 to 102 atoms): 461 to 639 s each on 16 vCPUs (AMD EPYC, Intel Xeon).", "r²SCAN+rVV10 elastic constants in VASP, 6 runs (97 to 102 atoms): 1,227 to 1,945 s each on 16 vCPUs (AMD EPYC, Intel Xeon).", "HSE06 levels in VASP, 4 runs (97 to 102 atoms): 231 to 434 s each on 16 vCPUs (AMD EPYC, Intel Xeon).", "r²SCAN optical spectrum in VASP, 4 runs (97 to 102 atoms): 637 to 1,715 s each on 16 vCPUs (AMD EPYC, Intel Xeon).", "r²SCAN response to a field in VASP (again, by damped steps, as the Born charges had missed their sum rule) (102 atoms): 1,897 s on 16 vCPUs (Intel Xeon)."]}